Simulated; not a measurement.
{"formula": "Ag3SbBr2F6", "space_group": "C2/m", "property": "refractive index and optical absorption", "method": {"name": "r²SCAN by independent particles, moved to HSE06's gap, without excitons, local fields, phonons or spin–orbit coupling", "program": "dft", "known_error": "In our tests on 54 crystals with direct gaps over 1.2 eV, it missed the refractive index measured below the gap by 3% on average, while Abbe numbers were about a quarter too high, and absorption near the edge was often only half the measured."}, "notes": ["If p, d or f levels of Sb form a band edge, spin–orbit coupling mixes them, which can brighten a weak or forbidden transition, though not one that parity forbids, and can shrink the spread between polarisations.", "The onsets share the error of HSE06's gap. In our tests on 80 compounds of Cu or Ag, HSE06 missed the measured gap by 0.35 eV on average, and was usually too narrow.", "The remaining notes are on the crystal's structure and ground state.", "r²SCAN puts Cu's and Ag's filled d levels too high, so such a compound's gap is typically 1 to 2 eV too narrow, and can close."], "values": {"refractive_index_at_long_wavelengths": 1.77, "electronic_permittivity": 3.14, "refractive_index_at_589_nm": 1.81, "refractive_index_at_589_nm_by_polarisation": {"at 42° from a": 1.76, "along b": 1.81, "at 44° from c": 1.86}, "birefringence_at_long_wavelengths": 0.097, "birefringence_at_589_nm": 0.106, "abbe_number": 25, "onset_of_direct_absorption_at_1_per_μm_eV": 3.74, "onset_above_band_gap_eV": 0.98, "onset_of_direct_absorption_at_10_per_μm_eV": 4.36, "direct_absorption_at_589_nm_per_μm": 0, "efficiency_of_an_ideal_solar_cell_0.5_μm_thick_by_direct_absorption_percent": 1.2}, "structure": {"cell": {"a": 13.752, "b": 7.054, "c": 4.722, "beta": 92.15}, "sites": [["Ag", "2a", 0, 0, 0], ["Ag", "4f", 0.25, 0.25, 0.5], ["Sb", "2d", 0, 0.5, 0.5], ["Br", "4i", 0.1865, 0, 0.1392], ["F", "4i", 0.3896, 0, 0.7284], ["F", "8j", 0.0602, 0.3072, 0.7266]], "relaxed_in": "r²SCAN", "starting_structure": "a calculated one from the Alexandria database"}, "ground_state": {"method": "r²SCAN", "program": "dft", "energy_above_hull_meV_per_atom": 2, "magnetic_order": "none"}, "notes_on_the_results": {"notes": ["Every transition is moved up by 0.92 eV, which makes the least direct gap 2.77 eV, as in HSE06. That is also its band gap, to within 0.02 eV.", "The transition across r²SCAN's least direct gap, at Γ, is forbidden or nearly so: its Kane energy 2|p|²/m is under 0.01 eV. The first transition at that point whose mean Kane energy is 1 eV or more lies 1.88 eV higher.", "Direct absorption that is under 1 per μm, but can still matter in a thick piece, begins at the least direct gap of 2.77 eV.", "Some polarisation reaches 1 per μm at 3.66 eV, and at 3.97 eV all of them do, a spread of 0.31 eV. The first polarisation lies at 3° from a and the last at 9° from c, 76° apart.", "Up to 10 eV, the mean ε₂, smoothed by 0.1 eV, has a peak of 3.7 at 8.6 eV.", "Sunlight (AM1.5G) offers 3.4 mA/cm² above the band gap of 2.76 eV, of which a film 500 nm thick on a mirror, with no reflection at its front, absorbs 0.6. With only the radiative loss of a perfect absorber with that gap, a film's efficiency would be 1.2%."]}, "run_times": {"this_property": ["HSE06 single point with band energies (12 atoms, 48 k-points, bands at 2 k-points): 12 s on 16 vCPUs (AMD EPYC).", "r²SCAN single point with independent-particle optics (12 atoms, 75 k-points, 109 bands, k·p interpolation between the k-points): 54 s on 4 vCPUs (Intel Xeon).", "r²SCAN single point with independent-particle optics (12 atoms, 75 k-points, 1 k-point for the optics, 20 empty bands): 23 s on 4 vCPUs (Intel Xeon).", "Together these used 8.3 vCPU-minutes."]}}